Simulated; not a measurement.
{"formula": "ZrTa2Ir2Ga2", "space_group": "R-3m", "property": "electric field gradients and quadrupole couplings", "method": {"name": "r²SCAN", "program": "dft", "known_error": "These runs use's own PAW data, which differ from the ground state's."}, "notes": ["The gradients are for atoms at rest. Vzz is the tensor's principal value of largest size. A coupling is the size of eQVzz/h, for the isotope's tabulated quadrupole moment Q (Stone, IAEA, INDC(NDS)-0833, 2021).", "Spin–orbit coupling is left out, which can move the gradients at and beside Ta and Ir. In our tests it moved some heavy elements' by next to nothing, and Bi's in Bi₂Se₃ by over half."], "caution": "Some of these results are doubtful; see the notes after them.", "structure": {"cell": {"a": 4.322, "c": 23.597}, "sites": [["Zr", "3a", 0, 0, 0], ["Ta", "6c", 0, 0, 0.1268], ["Ir", "6c", 0, 0, 0.2372], ["Ga", "6c", 0, 0, 0.396]], "relaxed_in": "r²SCAN", "starting_structure": "a calculated one from the Alexandria database"}, "values": {"sites": {"Zr": {"Vzz_1e21_V_per_m2": -6.88, "asymmetry": 0.0, "isotope": "91Zr", "quadrupole_coupling_size_MHz": 29.3, "highest_NQR_line_MHz": 8.78}, "Ta": {"Vzz_1e21_V_per_m2": -9.16, "asymmetry": 0.0, "isotope": "181Ta", "quadrupole_coupling_size_MHz": 702, "highest_NQR_line_MHz": 150}, "Ir": {"Vzz_1e21_V_per_m2": 9.18, "asymmetry": 0.0, "Vzz_axis": "along c (towards a neighbouring Ta)", "isotope": "191Ir", "quadrupole_coupling_size_MHz": 181, "highest_NQR_line_MHz": 90.6}, "Ga": {"Vzz_1e21_V_per_m2": 9.52, "asymmetry": 0.0, "isotope": "69Ga", "quadrupole_coupling_size_MHz": 39.3, "highest_NQR_line_MHz": 19.7}}}, "ground_state": {"method": "r²SCAN", "program": "dft", "energy_above_hull_meV_per_atom": 79, "magnetic_order": "none"}, "notes_on_the_results": {"notes": ["By Löwdin's projections in the DFT code, Ir's d orbitals hold 7.84 electrons, and dxy + dx²−y² − (dxz + dyz)/2 − dz² is −0.02, with z along the axis of Vzz. These counts move charge from anions to cations, so they compare only between sites with like neighbours, and to about 0.03 electron. A positive imbalance makes Vzz more positive, but uneven p orbitals, which aren't counted, often outweigh it.", "The gradient at Ir is less sure than the known error says.", "At Zr, Ta and Ga, a coarser mesh of k-points may change the gradient by up to a quarter, or by 0.04 × 10²¹ V/m² where it is small."]}, "run_times": {"this_property": ["r²SCAN single point with electric field gradients (7 atoms, 3,200 k-points): 2.3 min on 4 vCPUs (Intel Xeon).", "r²SCAN single point with electric field gradients on a coarser k-mesh as a check (7 atoms, 1,728 k-points): 54 s on 4 vCPUs (Intel Xeon).", "r²SCAN single point (7 atoms, 864 k-points): 20 s on 4 vCPUs (AMD EPYC).", "Together these used 14 vCPU-minutes."]}}